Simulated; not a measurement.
{"material": "Cu2Cd", "space_group": "P6_3/mmc (194)", "method": "Plane-wave PAW DFT in our DFT code, on a perfect, fully ordered crystal, which may really be disordered, or stable only at another pressure or temperature. The main method, r²SCAN, relaxed it at 0 K within its space group, and searched its primitive cell for a lower electronic or magnetic state. Its Fermi surface is in r²SCAN, PBEsol, LAK (the meta-GGA of Lebeda, Aschebrock and Kümmel), HSE06 and r²SCAN with spin–orbit coupling, all from that structure and any moments, with no further search. Spin–orbit coupling is left out unless it's named. The interpolated bands were cut into sheets at a row of energies, for a thermal mean at 295 K, and Chambers's formula was summed over the electrons' semiclassical orbits on them, without magnetic breakdown. Except in any section on phonons, the scattering isn't calculated. Every state is assumed to have either the same mean free path λ or the same relaxation time, whose size then cancels from the weak-field Hall coefficient. In r²SCAN, PBEsol, LAK, HSE06 and r²SCAN with spin–orbit coupling the sheets are the program's coarser ones, since the run with the usual ones failed. The Hall tensors for assumed scattering in r²SCAN, PBEsol, LAK, HSE06 and r²SCAN with spin–orbit coupling, at 295 K, and any bands' parts of them, come instead from further runs, in which our own code summed the weak-field limit of Chambers's formula over the sheets' triangles, with no orbits. Those sheets were cut at the usual accuracy, though in r²SCAN, PBEsol, LAK and r²SCAN with spin–orbit coupling without the program's optional refinement.", "definitions": "The Hall tensor R is that of E = (R B) × J, and is negative for electrons. Its mean is a third of its trace. The Hall density is 1/|eR|, from that mean, and counts the carriers only for a single round pocket. ρλ is the resistivity times an equal path, and its mean is that of the mean conductivity. The Hall mobility is the size of the mean R over the mean resistivity, so in an anisotropic metal it mixes directions. It's left out where the anisotropy is extreme, or puts it above the mobility for every choice of axes. The ballistic conductance is per area of the named plane. x lies along a, y in the plane of a and b, and z at right angles to both.", "tests": "Our tests, as shares of a Hall tensor's largest component (or of 0.5e-10 m³/C, if that is more), for assumed scattering: in the main method, finer meshes and sheets moved about 4,000 metals' tensors at 0 K by a median 0.3%, about one in 100 by over 10%, and the worst by 56%. Our own sum over the triangles stands in for the orbits where the usual sheets failed, where ρλ differs over tenfold between directions, or where the tensors at 0 and 295 K lie very far apart. In PBEsol, VASP with BoltzTraP2 repeated 131 cells of up to 8 atoms within a median 2.5% for equal paths and 5% for equal times, though a tenth were over about 20% off, and the worst 73%. The finer settings moved the mean transverse magnetoresistance at 100 T nm by a median 0.3% of itself and up to 20%, where it's over 0.001%. HSE06's k-mesh is twice as coarse as the others', and neither it nor the phonons' meshes were tested.", "lab_check": "Our Hall coefficients missed their lab check, which was fixed beforehand for equal paths. In 15 nonmagnetic compounds at room temperature, two of them silicides and none an aluminide, the main method's differed from the measured ones by a median 59%, with one sign wrong, and 5 of 14 elements' signs were wrong too. For equal times the compounds' differed by 57%, with no sign wrong. With the phonons' own scattering they differed by 39%, with no sign wrong, in the 14 that gave a value. Most of the measurements are of films or were read off figures, and three doubtful ones were left out. Other studies of three of our worst misses, which we looked for only afterwards, differ from those used by up to tenfold and lie nearer to ours, so these figures may overstate our errors up to twofold.", "doubts": ["Some of these results are doubtful; see the notes after them."], "with_the_phonons'_scattering": "Its phonons weren't calculated, so its stability is unchecked too.", "Hall_coefficient_at_295_K_for_assumed_scattering_1e-10_m3_C": {"r²SCAN": {"equal_mean_free_paths": {"field along a": -0.57, "field along c": -0.737, "mean": -0.626}, "equal_relaxation_times": {"field along a": -2.13, "field along c": -1.64, "mean": -1.97}}, "PBEsol": {"equal_mean_free_paths": {"field along a": -0.578, "field along c": -0.758, "mean": -0.638}, "equal_relaxation_times": {"field along a": -2.08, "field along c": -1.65, "mean": -1.94}}, "LAK": {"equal_mean_free_paths": {"field along a": -0.66, "field along c": -0.668, "mean": -0.663}, "equal_relaxation_times": {"field along a": -2.17, "field along c": -1.56, "mean": -1.97}}, "HSE06": {"equal_mean_free_paths": {"field along a": 0.048, "field along c": -1.01, "mean": -0.305}, "equal_relaxation_times": {"field along a": -2.25, "field along c": -1.89, "mean": -2.13}}, "r²SCAN with spin–orbit coupling": {"equal_mean_free_paths": {"field along a": -0.571, "field along c": -0.753, "mean": -0.632}, "equal_relaxation_times": {"field along a": -2.15, "field along c": -1.67, "mean": -1.99}}}, "its_mean_for_equal_paths": {"sign": "All 5 methods with a value have it negative, though they share that assumption.", "range_across_methods_1e-10_m3_C": 0.358, "as_percent_of_their_mean_size": 62.0}, "from_that_mean": {"r²SCAN": {"sign": "as of electrons", "Hall_density_1e22_per_cm3": 9.97, "Hall_density_per_atom": 1.42, "Hall_mobility_for_each_nm_of_path_cm2_V_s": 0.659}, "PBEsol": {"sign": "as of electrons", "Hall_density_1e22_per_cm3": 9.78, "Hall_density_per_atom": 1.4, "Hall_mobility_for_each_nm_of_path_cm2_V_s": 0.679}, "LAK": {"sign": "as of electrons", "Hall_density_1e22_per_cm3": 9.42, "Hall_density_per_atom": 1.34, "Hall_mobility_for_each_nm_of_path_cm2_V_s": 0.687}, "HSE06": {"sign": "as of electrons", "Hall_density_1e22_per_cm3": 20.5, "Hall_density_per_atom": 2.93, "Hall_mobility_for_each_nm_of_path_cm2_V_s": 0.327}, "r²SCAN with spin–orbit coupling": {"sign": "as of electrons", "Hall_density_1e22_per_cm3": 9.88, "Hall_density_per_atom": 1.41, "Hall_mobility_for_each_nm_of_path_cm2_V_s": 0.662}}, "by_band_in_r²SCAN_for_equal_paths": {"about": "The bands near the Fermi level, upwards in energy, but for those with next to no part. Two that a screw axis sticks together on a face of the zone count as one.", "bands": [{"percent_of_the_conductivity": 2.2, "part_of_the_mean_Hall_coefficient_1e-10_m3_C": 0.202}, {"percent_of_the_conductivity": 46.2, "part_of_the_mean_Hall_coefficient_1e-10_m3_C": 1.94}, {"percent_of_the_conductivity": 51.5, "part_of_the_mean_Hall_coefficient_1e-10_m3_C": -2.76}]}, "magnetoresistance": {"about": "The rise of the resistivity in a field, in % and to no finer than 0.001, for equal paths. It depends only on the field times the path. A mean is over fields and currents along x, y and z. These values have no lab check.", "transverse_mean": {"r²SCAN": {"100 T nm": 4.5, "1000 T nm": 74.0}, "PBEsol": {"100 T nm": 4.5, "1000 T nm": 74.0}, "LAK": {"100 T nm": 4.3, "1000 T nm": 72.0}, "HSE06": {"100 T nm": 5.0, "1000 T nm": 80.0}, "r²SCAN with spin–orbit coupling": {"100 T nm": 4.7, "1000 T nm": 76.0}}, "longitudinal_mean": {"r²SCAN": {"100 T nm": 2.4, "1000 T nm": 34.0}, "PBEsol": {"100 T nm": 2.5, "1000 T nm": 34.0}, "LAK": {"100 T nm": 2.3, "1000 T nm": 33.0}, "HSE06": {"100 T nm": 2.8, "1000 T nm": 36.0}, "r²SCAN with spin–orbit coupling": {"100 T nm": 2.4, "1000 T nm": 32.0}}, "in_r²SCAN_at_100_T_nm": {"field along x": {"current along x": 2.5, "current along y": 4.9, "current along z": 2.9}, "field along y": {"current along x": 4.8, "current along y": 2.7, "current along z": 2.9}, "field along z": {"current along x": 5.7, "current along y": 5.7, "current along z": 2.1}}}, "Fermi_surface": {"r²SCAN": {"rho_lambda_1e-16_ohm_m2": {"along a": 8.94, "along c": 10.9, "mean": 9.5}, "mean_speed_1e5_m_s": 9.44, "ballistic_conductance_1e15_S_m2": {"(0001)": 0.699, "(10-10)": 0.803, "(11-20)": 0.83, "(10-11)": 0.792}}, "PBEsol": {"rho_lambda_1e-16_ohm_m2": {"along a": 8.9, "along c": 10.6, "mean": 9.4}, "mean_speed_1e5_m_s": 9.04, "ballistic_conductance_1e15_S_m2": {"(0001)": 0.713, "(10-10)": 0.809, "(11-20)": 0.836, "(10-11)": 0.798}}, "LAK": {"rho_lambda_1e-16_ohm_m2": {"along a": 9.09, "along c": 11.0, "mean": 9.65}, "mean_speed_1e5_m_s": 9.28, "ballistic_conductance_1e15_S_m2": {"(0001)": 0.687, "(10-10)": 0.789, "(11-20)": 0.817, "(10-11)": 0.779}}, "HSE06": {"rho_lambda_1e-16_ohm_m2": {"along a": 8.45, "along c": 11.8, "mean": 9.33}, "mean_speed_1e5_m_s": 11.6, "ballistic_conductance_1e15_S_m2": {"(0001)": 0.674, "(10-10)": 0.837, "(11-20)": 0.861, "(10-11)": 0.816}}, "r²SCAN with spin–orbit coupling": {"rho_lambda_1e-16_ohm_m2": {"along a": 8.97, "along c": 10.9, "mean": 9.54}, "mean_speed_1e5_m_s": 9.38, "ballistic_conductance_1e15_S_m2": {"(0001)": 0.693, "(10-10)": 0.8, "(11-20)": 0.827, "(10-11)": 0.789}}}, "at_0_K": {"Hall_coefficient_1e-10_m3_C": {"r²SCAN": {"equal_mean_free_paths": {"field along a": -0.599, "field along c": -0.705, "mean": -0.635}, "equal_relaxation_times": {"field along a": -2.13, "field along c": -1.65, "mean": -1.97}}}, "largest_change_of_a_component_with_finer_meshes_and_sheets_in_r²SCAN": {"equal_mean_free_paths": {"1e-10_m3_C": 0.002, "percent_of_the_largest_component": 0.3}, "equal_relaxation_times": {"1e-10_m3_C": 0.0, "percent_of_the_largest_component": 0.0}}}, "copper_calculated_likewise": {"Hall_coefficient_at_295_K_1e-10_m3_C": {"with_the_phonons'_scattering": {"r²SCAN": -0.399, "PBEsol": -0.389, "RPBE": -0.477}, "equal_mean_free_paths": {"r²SCAN": -0.357, "PBEsol": -0.358, "LAK": -0.35, "HSE06": -0.375}, "equal_relaxation_times": {"r²SCAN": -0.452, "PBEsol": -0.453, "LAK": -0.444, "HSE06": -0.472}}, "transverse_magnetoresistance_at_100_T_nm_percent": {"r²SCAN": 0.027, "PBEsol": 0.027, "LAK": 0.027, "HSE06": 0.028}}, "structure_in_r²SCAN": {"conventional_cell": {"lengths_A": [4.973, 4.973, 8.0022], "angles_deg": [90.0, 90.0, 120.0]}, "primitive_vectors_A": [[4.973, 0.0, 0.0], [-2.4865, 4.3068, 0.0], [0.0, 0.0, 8.0022]], "fractional_sites": [["Cu", 0.0, 0.0, 0.0], ["Cu", 0.0, 0.0, 0.5], ["Cu", 0.1686, 0.3371, 0.25], ["Cu", 0.6629, 0.8314, 0.25], ["Cu", 0.1686, 0.8314, 0.25], ["Cu", 0.8314, 0.6629, 0.75], ["Cu", 0.3371, 0.1686, 0.75], ["Cu", 0.8314, 0.1686, 0.75], ["Cd", 0.3333, 0.6667, 0.5615], ["Cd", 0.6667, 0.3333, 0.0615], ["Cd", 0.6667, 0.3333, 0.4385], ["Cd", 0.3333, 0.6667, 0.9385]]}, "notes_on_the_results": {"doubts": ["In HSE06 the program warned of a possible lower state, with a gap or unpaired spins, though true metals can get that warning too. None was searched for.", "In r²SCAN its bands' parts of the mean Hall coefficient for equal paths nearly cancel, so unequal scattering could change even its sign."]}, "run_times": ["r²SCAN relaxation of the crystal, with a search for lower electronic states, in our DFT code (12 atoms): 173 s on 32 vCPUs (AMD EPYC).", "r²SCAN Fermi sheets at 295 K, with their orbits in a magnetic field, in our DFT code, in which at least one calculation stopped for want of memory: 139 s on 16 vCPUs (Intel Xeon).", "r²SCAN Fermi sheets at 295 K, with their orbits in a magnetic field, in our DFT code (12 atoms): 168 s on 16 vCPUs (AMD EPYC).", "r²SCAN Fermi sheets at 0 K, with their orbits in a magnetic field, in our DFT code, 2 runs (12 atoms): 96 to 177 s each on 16 vCPUs (Intel Xeon).", "PBEsol Fermi sheets at 295 K, with their orbits in a magnetic field, in our DFT code, in which at least one calculation stopped for want of memory: 234 s on 16 vCPUs (Intel Xeon).", "PBEsol Fermi sheets at 295 K, with their orbits in a magnetic field, in our DFT code (12 atoms): 205 s on 16 vCPUs (Intel Xeon).", "LAK Fermi sheets at 295 K, with their orbits in a magnetic field, in our DFT code, in which at least one calculation stopped for want of memory: 117 s on 16 vCPUs (AMD EPYC).", "LAK Fermi sheets at 295 K, with their orbits in a magnetic field, in our DFT code (12 atoms): 170 s on 16 vCPUs (AMD EPYC 9755).", "HSE06 Fermi sheets at 295 K, with their orbits in a magnetic field, in our DFT code, in which at least one calculation stopped for want of memory, 2 runs: 173 to 427 s each on 16 vCPUs (Intel Xeon).", "HSE06 Fermi sheets at 295 K, with their orbits in a magnetic field, in our DFT code (12 atoms): 134 s on 32 vCPUs (Intel Xeon).", "r²SCAN with spin–orbit coupling Fermi sheets at 295 K, with their orbits in a magnetic field, in our DFT code, in which at least one calculation stopped for want of memory, 2 runs: 375 to 505 s each on 16 vCPUs (Intel Xeon).", "r²SCAN with spin–orbit coupling Fermi sheets at 295 K, with their orbits in a magnetic field, in our DFT code (12 atoms): 115 s on 32 vCPUs (Intel Xeon).", "r²SCAN Fermi sheets at 295 K, for the sum over their triangles, in our DFT code (12 atoms): 183 s on 16 vCPUs (Intel Xeon).", "PBEsol Fermi sheets at 295 K, for the sum over their triangles, in our DFT code (12 atoms): 108 s on 16 vCPUs (AMD EPYC).", "LAK Fermi sheets at 295 K, for the sum over their triangles, in our DFT code (12 atoms): 145 s on 16 vCPUs (AMD EPYC).", "HSE06 Fermi sheets at 295 K, for the sum over their triangles, in our DFT code, in which at least one calculation stopped for want of memory, 2 runs: 143 to 163 s each on 16 vCPUs (AMD EPYC).", "HSE06 Fermi sheets at 295 K, for the sum over their triangles, in our DFT code, 2 runs (12 atoms): 111 to 4,491 s each on 32 vCPUs (AMD EPYC, Intel Xeon).", "r²SCAN with spin–orbit coupling Fermi sheets at 295 K, for the sum over their triangles, in our DFT code, in which at least one calculation stopped for want of memory: 326 s on 16 vCPUs (Intel Xeon).", "r²SCAN with spin–orbit coupling Fermi sheets at 295 K, for the sum over their triangles, in our DFT code, in which at least one calculation stopped for want of memory: 107 s on 32 vCPUs (AMD EPYC).", "r²SCAN with spin–orbit coupling Fermi sheets at 295 K, for the sum over their triangles, in our DFT code (12 atoms): 124 s on 32 vCPUs (AMD EPYC)."]}